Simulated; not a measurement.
{"formula": "CsBiHg2S4", "space_group": "I222", "property": "relaxed structure and formation energy", "method": {"name": "r²SCAN+rVV10", "program": "dft"}, "notes": ["A learned potential took the relaxation's first steps, and DFT finished it. No distortion of lower symmetry was looked for, except any that an order of spins or orbitals brings, so the crystal may be unstable against one.", "The values with spin–orbit coupling rest on a further run, with no atom moved. All the others leave it out. In our tests on four compounds of Pb, formation energies lay 0.12 eV per atom below measured enthalpies on average without the coupling, and 0.03 below with it.", "The hull is built from a list of measured and predicted phases of these elements, in the same method. Most of those were relaxed by a learned potential and then loosely by DFT, which in a few left the potential's cell as it was.", "Without spin–orbit coupling, which lowers free atoms of Tl, Pb, Bi and Po, the cohesive energy is too high.", "Our list of phases has no other structure of this formula, so none was compared.", "Without spin–orbit coupling, the gap in r²SCAN+rVV10 of a compound of Pb, Bi or Po can be far wider than the real one, as it is in PbTe and Bi₂Te₃.", "With spin–orbit coupling a gap in r²SCAN+rVV10 is usually too narrow, so it needn't be nearer the real one than the gap without."], "values": {"formation_energy_eV_per_atom": -0.506, "energy_above_hull_meV_per_atom": 96, "cohesive_energy_eV_per_atom": 2.65, "band_gap_eV": 1.61, "gap_is_direct": false, "least_direct_gap_eV": 1.67, "density_g_per_cm3": 5.83, "volume_Å3_per_atom": 31.04, "magnetic_order": "none", "formation_energy_with_spin_orbit_eV_per_atom": -0.478, "band_gap_with_spin_orbit_eV": 1.31, "least_direct_gap_with_spin_orbit_eV": 1.35, "dimensions_of_bonding": 3, "is_polar": false, "nearest_neighbours_Å": {"Hg–S": 2.35, "Bi–S": 2.72, "Cs–S": 3.54}, "neighbours": {"Cs": "8 S (4 at 3.54 and 4 at 3.58 Å)", "Bi": "4 S at 2.72 Å [BiS₄ tetrahedron, angles 106 to 115°]", "Hg": "2 S at 2.35 Å (179° apart) [2 more S at 3.28 Å]", "S": "1 Hg at 2.35 Å, 1 Bi at 2.72 Å (Hg–S–Bi 98°) and 2 Cs at 3.54 and 3.58 Å"}, "shortest_distances_of_other_pairs_Å": {"Hg–Hg": 3.26, "Bi–Hg": 3.83}, "lowest_mixture_of_other_formulas": [{"formula": "CsBi3S5", "space_group": "Pnma", "share_of_atoms": 0.375, "formation_energy_eV_per_atom": -0.694, "structure_is_from": "the Materials Project"}, {"formula": "Cs2Hg3S4", "space_group": "Ibam", "share_of_atoms": 0.375, "formation_energy_eV_per_atom": -0.75, "structure_is_from": "the Materials Project"}, {"formula": "HgS", "space_group": "P3_221", "share_of_atoms": 0.25, "formation_energy_eV_per_atom": -0.242, "structure_is_from": "the Materials Project"}], "energy_above_that_mixture_meV_per_atom": 96}, "structure": {"cell": {"a": 6.929, "b": 8.097, "c": 8.852}, "sites": [["Cs", "2a", 0, 0, 0], ["Bi", "2c", 0, 0, 0.5], ["Hg", "4j", 0, 0.5, 0.1841], ["S", "8k", 0.2363, 0.1815, 0.3189]], "relaxed_in": "r²SCAN+rVV10", "before_relaxation": {"source": "a calculated one from the Alexandria database", "space_group": "I222", "cell": {"a": 6.994, "b": 8.424, "c": 9.333}, "sites": [["Cs", "2a", 0, 0, 0], ["Bi", "2c", 0, 0, 0.5], ["Hg", "4j", 0, 0.5, 0.1796], ["S", "8k", 0.234, 0.1739, 0.3243]]}}, "notes_on_the_results": {"notes": ["The formation energy is relative to bcc Cs, rhombohedral Bi, solid Hg and orthorhombic S₈.", "No moments survive from a start with parallel spins.", "The band gap is indirect, from a point near k = (0.17, 0, 0.36) to a point near k = (0.69, 0, 0). The least direct gap lies at a point near k = (0.68, 0, 0). Here k is in the reciprocal axes of the conventional cell."], "on_the_method": {"known_error": "On compounds with a large volume per atom in our tests, it missed measured formation enthalpies by 0.06 eV per atom and volumes by 1.7% on average. Its competing phases and elements may have used any of our builds. Put on one zero, their energies agreed within 0.13 meV per atom in nine of ten, but about one magnetic run in fifty ended in another state."}}, "run_times": {"relaxation_and_ground_state": ["The learned potential PET-MAD, first guess at the structure, which DFT may not use (8 atoms): 11 s on 4 vCPUs (AMD EPYC).", "r²SCAN+rVV10 single point, 3 runs (8 atoms): from 12 s (3×3×3 k-mesh) to 26 s (192 k-points) on 4 vCPUs (Intel Xeon), summing to 62 s.", "r²SCAN+rVV10 relaxation (8 atoms, 45 k-points, 6 steps): 31 s on 4 vCPUs (Intel Xeon).", "r²SCAN+rVV10 single point with band energies, 4 runs (8 atoms, 45 k-points): from 18 s (bands at 22 k-points) to 36 s (bands at 53 k-points) on 4 vCPUs (Intel Xeon), summing to 92 s.", "r²SCAN+rVV10+SOC single point with band energies, 2 runs (8 atoms, 3×3×3 k-mesh): 13 s (bands at 12 k-points) and 16 s (with a search for the band edges over many further k-points) on 16 vCPUs (Intel Xeon).", "Together these used 21 vCPU-minutes."]}}